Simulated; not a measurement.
{"subject": "A step of wet etching: the Si–Si bond of Si(SiH₃)₂(OH)–SiH₃, attacked in water by OH⁻ with N(CH₃)₄⁺, with 3 further water molecules", "context": "The cluster is a free molecule that stands for one site of silicon, with no lattice to hold it. The etchant is met in concentrated TMAH. Clusters and etchants are crossed systematically, so this needn't be a workable etch, and one step's rate isn't a film's etch rate.", "cluster_smiles": "O[Si:1]([SiH3])([SiH3])[SiH3:2]", "etchant_smiles": "[OH-:3].C[N+](C)(C)C", "numbered_atoms": "1 is the centre, 2 leaves it, and 3 or an atom like it attacks. Protons on N, O, S and halogens are free to move, so the names are of the starting forms.", "total_charge": 0, "method": {"search": "A learned potential (OrbMol-v2), with a correction for the solvent that we fitted to DFT, searched at random for the complexes, intermediates and saddles, with protons passing directly or by way of the other molecules. It kept only paths on which the named etchant breaks the named bond, though a water may bind the centre too, and which leave the cluster's other bonds whole. So an attack by another of the molecules, on another bond or on a capping group may be faster. Most of that search ran on a quicker network that we taught to copy the potential, which then refined the lowest. All structures are closed shells, so no path by way of radicals, or of the solid's own electrons and holes, was searched.", "structures_and_vibrations": "B3LYP-D4 in PySCF, in a C-PCM continuum of water with SMD's radii (but at least 2 Å for metals), then converged the lowest candidates, followed each saddle downhill to both its ends by relaxations in short steps, and gave the vibrations, by differences of its forces. Its basis is def2-SVP on H to F, and def2-TZVP on heavier atoms without the main groups' f functions, with diffuse functions on N, chalcogens and halogens. Every structure, vibration and energy here is from DFT or beyond. ", "energies": "Final energies are single points by PySCF, in the def2-TZVPD basis with density fitting, in SMD's continuum of water at 25 °C, with SMD18's radii for Br and I and at least 2 Å for each metal. Elements past Kr have def2's scalar-relativistic core potentials, and there is no other relativity, no spin–orbit coupling and no counterpoise correction. The second continuum is C-PCM, with 1.2 times the van der Waals radii (1.32 Å for H, and at least 2.4 Å for metals) and no surface tensions. The values in a vacuum are on the same structures. There most ions with two or more negative charges don't bind their last electrons, which only the basis holds in. CCSD(T) is a composite estimate of its basis limit in a vacuum, with ωB97M-V's solvation energy added: Hartree–Fock in quadruple zeta, MP2's correlation extrapolated from triple and quadruple zeta (both by PySCF), and Psi4's DLPNO-CCSD(T) less its local MP2 in triple zeta, with its normal cut-offs, but for a tight one on pairs and looser ones on triples. The bases are jun-cc-pV(n+d)Z for H, B to F and Al to Cl, cc-pwCVnZ for the d block, and aug-cc-pwCVnZ less its highest diffuse shell for the heavier p block, with core potentials from Cu on. The d block's outer cores and the heavier p block's d shells are correlated, and other cores are frozen. On 14 small reactions of ours, the local approximation was 0.014 eV (0.6% of their mean size) from canonical CCSD(T) on average, and at most 0.04 eV (3%), and bound every complex a little too weakly.", "charges_and_bond_orders": "Charges, Wiberg's bond orders (both in intrinsic atomic orbitals) and frontier levels are ωB97M-V's in SMD. Atoms are numbered by their lines in that point's own structure, and angles are in degrees.", "free_energies": "A free energy adds to each method's energy the zero-point and thermal terms of a rigid rotor and harmonic oscillator, with Grimme's free-rotor entropy for soft modes, at 1 mol/L. Each state is the lowest arrangement that was found for it, with no symmetry number or entropy of conformers, so values are for one bond. Changes of conformer and of hydrogen bonds, the moves of protons away from an intermediate's centre or within the reactants' and products' complexes, and a metal's uptake of water are all taken to be fast.", "barriers_and_rates": "The barrier is the largest rise in free energy along the path, from the separate reactants, their complex, or any intermediate that is reached before that rise's top. B3LYP-D4, with estimated thermal terms, judges which minima off the path are so reached. But where such a minimum seemed deep enough to raise the barrier, and its way in lay within about 30 kJ/mol of that top, ωB97M-V at 25 °C settles it for all methods. Every method's barrier is along the path that is lowest by ωB97M-V, which needn't be its own lowest. Rates are Eyring's, with no tunnelling or recrossing. The continuum is that of pure water at 25 °C at every temperature, which is a rough stand-in for a hot or concentrated bath, and its own entropy is counted in the energy. Bringing molecules together costs a gas's entropy here, so a barrier from the separate reactants probably grows too fast with temperature, by roughly 15 kJ/mol in 100 K, and these rates give no reliable activation energy."}, "known_errors": "These calculations missed their check against measurements, in every method. On 31 measured rates of molecules in water, ωB97M-V's barriers are 13 kJ/mol (17%) off on average, which is over a hundredfold in rate. It orders 49 of 53 clearly different pairs of molecules' rates rightly, but its differences are about as far off as the measured ones are large. Against 19 etch rates of Si, Ge and their compounds, each taken as one site's barrier, it's 27 kJ/mol (30%) off, and orders only 16 of 21 clear pairs rightly, so it doesn't predict selectivities. Its 22 activation energies are 30 kJ/mol (51%) too low on average. No molecule tested an oxidation, fluoride's attack on Si, or any bond of Si or Ge but Si–O, and nothing tested HfO₂, ZrO₂, a low-k film or any III–V compound but AlN. For Si–Si and Si–H bonds, ωB97M-V's barriers are 4 kJ/mol (5%) off on average against five etch rates of silicon, in baths with no oxidant. Water's own path also runs in such a bath, so a barrier above water's doesn't mean that this etchant slows the step. In our own tests, three new searches in place of the one, with an earlier and less thorough way of following them up, moved 102 barriers by 4 kJ/mol (6%) on average, 13 of them by over 10, and by at most 26. Converging and vibrating the structures again in a triple-zeta basis on every atom moved 21 smaller cases' barriers by 1.2 kJ/mol (1.4%) on average, and by at most 4. The forces leave out the grid's response. Adding it, on a finer grid, moved 34 structures' free energies by 0.3 kJ/mol on average (0.4% of a typical barrier), and by at most 3.", "separate_reactants": {"about": "The zero of every level is the cluster alone at 1 mol/L, and the etchant together with its waters at 1 mol/L, each in the continuum. That leaves out the coming together of C₄H₁₂N⁺ and OH⁻ from a dilute bath, whose free energy is +6 kJ/mol by ωB97M-V at 1 mol/L, from three waters round each.", "cluster": {"centre": "Si2", "centre's_charge": 0.52, "centre's_neighbours": [{"atoms": "Si2–Si5", "group": "SiH₃, which leaves", "length_ang": 2.355, "bond_order": 0.95, "charge": 0.36}, {"atoms": "Si2–O1", "group": "OH", "length_ang": 1.682, "bond_order": 0.74, "charge": -0.9, "hydrogen_bonds_accepted": 0, "angle_from_the_leaving_atom": 111}, {"atoms": "Si2–Si3", "group": "SiH₃", "length_ang": 2.348, "bond_order": 0.97, "charge": 0.39, "angle_from_the_leaving_atom": 110}, {"atoms": "Si2–Si4", "group": "SiH₃", "length_ang": 2.355, "bond_order": 0.95, "charge": 0.36, "angle_from_the_leaving_atom": 109}], "highest_filled_eV": -9.275, "lowest_empty_eV": 0.667}, "etchant_with_its_waters": {"molecules": "C₄H₁₂N⁺ + OH⁻ + 3 H₂O", "highest_filled_eV": -9.823}}, "mechanism": "associative: the centre takes a new group, and the bond breaks afterwards", "lowest_path_found": [{"point": "the reactants' complex", "molecules": "Si₄H₉O⁻ + C₄H₁₂N⁺ + 4 H₂O", "free_energy_at_25_C_kJ_per_mol": {"ωB97M-V": -21.9, "PBE0-D3(BJ)": -22.2, "r²SCAN-D4": -25.7, "LC-ωPBE-D3(BJ)": -17.1, "ωB97M-V in C-PCM": -27.5}, "energy_without_thermal_terms_by_ωB97M-V_kJ_per_mol": -90.7, "centre": "Si2", "centre's_charge": 0.56, "centre's_neighbours": [{"atoms": "Si2–Si5", "group": "SiH₃, which leaves", "length_ang": 2.363, "bond_order": 0.93, "charge": 0.32}, {"atoms": "Si2–O1", "group": "O", "length_ang": 1.619, "bond_order": 0.89, "charge": -1.02, "hydrogen_bonds_accepted": 3, "angle_from_the_leaving_atom": 113}, {"atoms": "Si2–Si3", "group": "SiH₃", "length_ang": 2.361, "bond_order": 0.93, "charge": 0.32, "angle_from_the_leaving_atom": 106}, {"atoms": "Si2–Si4", "group": "SiH₃", "length_ang": 2.363, "bond_order": 0.93, "charge": 0.31, "angle_from_the_leaving_atom": 105}]}, {"point": "saddle 1", "what": "Between the two ends of its descents, Si2–O6 forms.", "unstable_mode_per_cm": "77i", "that_mode_mostly_changes": ["Si2–O6"], "free_energy_at_25_C_kJ_per_mol": {"ωB97M-V": 28.7, "PBE0-D3(BJ)": 33.6, "r²SCAN-D4": 28.5, "LC-ωPBE-D3(BJ)": 36.2, "ωB97M-V in C-PCM": 20.4}, "energy_without_thermal_terms_by_ωB97M-V_kJ_per_mol": -45.8, "centre": "Si2", "centre's_charge": 0.6, "centre's_neighbours": [{"atoms": "Si2–Si5", "group": "SiH₃, which leaves", "length_ang": 2.378, "bond_order": 0.9, "charge": 0.29}, {"atoms": "Si2–O1", "group": "OH", "length_ang": 1.671, "bond_order": 0.74, "charge": -0.9, "hydrogen_bonds_accepted": 0, "angle_from_the_leaving_atom": 97}, {"atoms": "Si2–Si3", "group": "SiH₃", "length_ang": 2.346, "bond_order": 0.94, "charge": 0.36, "angle_from_the_leaving_atom": 103}, {"atoms": "Si2–Si4", "group": "SiH₃", "length_ang": 2.346, "bond_order": 0.94, "charge": 0.34, "angle_from_the_leaving_atom": 104}, {"atoms": "Si2–O6", "group": "OH", "length_ang": 2.487, "bond_order": 0.13, "charge": -0.9, "hydrogen_bonds_accepted": 2, "angle_from_the_leaving_atom": 179}]}, {"point": "intermediate 1", "what": "an adduct", "molecules": "Si₄H₁₁O₂⁻ + C₄H₁₂N⁺ + 3 H₂O", "free_energy_at_25_C_kJ_per_mol": {"ωB97M-V": 1.6, "PBE0-D3(BJ)": 8.0, "r²SCAN-D4": 5.1, "LC-ωPBE-D3(BJ)": 15.1, "ωB97M-V in C-PCM": -6.8}, "energy_without_thermal_terms_by_ωB97M-V_kJ_per_mol": -71.9, "centre": "Si2", "centre's_charge": 0.78, "centre's_neighbours": [{"atoms": "Si2–Si5", "group": "SiH₃, which leaves", "length_ang": 2.51, "bond_order": 0.73, "charge": 0.14}, {"atoms": "Si2–O1", "group": "OH", "length_ang": 1.696, "bond_order": 0.68, "charge": -0.92, "hydrogen_bonds_accepted": 0, "angle_from_the_leaving_atom": 85}, {"atoms": "Si2–Si3", "group": "SiH₃", "length_ang": 2.364, "bond_order": 0.91, "charge": 0.28, "angle_from_the_leaving_atom": 89}, {"atoms": "Si2–Si4", "group": "SiH₃", "length_ang": 2.357, "bond_order": 0.91, "charge": 0.28, "angle_from_the_leaving_atom": 89}, {"atoms": "Si2–O6", "group": "OH", "length_ang": 1.849, "bond_order": 0.43, "charge": -0.86, "hydrogen_bonds_accepted": 2, "angle_from_the_leaving_atom": 174}], "imaginary_modes_counted_as_real_per_cm": ["8i"]}, {"point": "saddle 2", "what": "Between the two ends of its descents, Si2–Si5 breaks.", "unstable_mode_per_cm": "42i", "that_mode_mostly_changes": ["Si2–Si5"], "free_energy_at_25_C_kJ_per_mol": {"ωB97M-V": 10.6, "PBE0-D3(BJ)": 22.8, "r²SCAN-D4": 24.1, "LC-ωPBE-D3(BJ)": 31.5, "ωB97M-V in C-PCM": -1.2}, "energy_without_thermal_terms_by_ωB97M-V_kJ_per_mol": -51.3, "centre": "Si2", "centre's_charge": 1.05, "centre's_neighbours": [{"atoms": "Si2–Si5", "group": "SiH₃, which leaves", "length_ang": 3.709, "bond_order": 0.07, "charge": -0.29}, {"atoms": "Si2–O1", "group": "OH", "length_ang": 1.678, "bond_order": 0.73, "charge": -0.86, "hydrogen_bonds_accepted": 1, "angle_from_the_leaving_atom": 167}, {"atoms": "Si2–Si3", "group": "SiH₃", "length_ang": 2.362, "bond_order": 0.92, "charge": 0.32, "angle_from_the_leaving_atom": 79}, {"atoms": "Si2–Si4", "group": "SiH₃", "length_ang": 2.357, "bond_order": 0.93, "charge": 0.32, "angle_from_the_leaving_atom": 78}, {"atoms": "Si2–O6", "group": "OH", "length_ang": 1.666, "bond_order": 0.7, "charge": -0.9, "hydrogen_bonds_accepted": 1, "angle_from_the_leaving_atom": 63}], "other_imaginary_modes_counted_as_real_per_cm": ["17i"]}, {"point": "intermediate 2", "what": "an intermediate with the bond broken and a new group on the centre", "molecules": "Si₃H₈O₂ + C₄H₁₂N⁺ + SiH₃⁻ + 3 H₂O", "free_energy_at_25_C_kJ_per_mol": {"ωB97M-V": -10.0, "PBE0-D3(BJ)": -1.0, "r²SCAN-D4": -4.2, "LC-ωPBE-D3(BJ)": 10.4, "ωB97M-V in C-PCM": -25.6}, "energy_without_thermal_terms_by_ωB97M-V_kJ_per_mol": -68.2, "centre": "Si2", "centre's_charge": 1.05, "centre's_neighbours": [{"atoms": "Si2–Si5", "group": "SiH₃, which leaves", "length_ang": 4.091, "bond_order": 0, "charge": -0.26}, {"atoms": "Si2–O1", "group": "OH", "length_ang": 1.655, "bond_order": 0.77, "charge": -0.93, "hydrogen_bonds_accepted": 0, "angle_from_the_leaving_atom": 99}, {"atoms": "Si2–Si3", "group": "SiH₃", "length_ang": 2.355, "bond_order": 0.93, "charge": 0.31, "angle_from_the_leaving_atom": 147}, {"atoms": "Si2–Si4", "group": "SiH₃", "length_ang": 2.355, "bond_order": 0.94, "charge": 0.32, "angle_from_the_leaving_atom": 71}, {"atoms": "Si2–O6", "group": "OH", "length_ang": 1.659, "bond_order": 0.75, "charge": -0.9, "hydrogen_bonds_accepted": 1, "angle_from_the_leaving_atom": 48}], "imaginary_modes_counted_as_real_per_cm": ["16i", "8i"]}, {"point": "saddle 3", "what": "Between the two ends of its descents, H42 moves from O6 to Si5.", "unstable_mode_per_cm": "1019i", "that_mode_mostly_changes": ["O6–H42", "Si5–H42"], "free_energy_at_25_C_kJ_per_mol": {"ωB97M-V": -6.6, "PBE0-D3(BJ)": -1.1, "r²SCAN-D4": -11.6, "LC-ωPBE-D3(BJ)": 9.8, "ωB97M-V in C-PCM": -19.8}, "energy_without_thermal_terms_by_ωB97M-V_kJ_per_mol": -59.8, "centre": "Si2", "centre's_charge": 1.05, "centre's_neighbours": [{"atoms": "Si2–Si5", "group": "SiH₃, which leaves", "length_ang": 4.061, "bond_order": 0, "charge": -0.06}, {"atoms": "Si2–O1", "group": "OH", "length_ang": 1.662, "bond_order": 0.75, "charge": -0.94, "hydrogen_bonds_accepted": 0, "angle_from_the_leaving_atom": 109}, {"atoms": "Si2–Si3", "group": "SiH₃", "length_ang": 2.36, "bond_order": 0.93, "charge": 0.3, "angle_from_the_leaving_atom": 70}, {"atoms": "Si2–Si4", "group": "SiH₃", "length_ang": 2.359, "bond_order": 0.92, "charge": 0.29, "angle_from_the_leaving_atom": 139}, {"atoms": "Si2–O6", "group": "OH", "length_ang": 1.636, "bond_order": 0.82, "charge": -0.95, "hydrogen_bonds_accepted": 1, "angle_from_the_leaving_atom": 43}], "other_changing_bonds": [{"atoms": "Si5–H42", "length_ang": 1.88, "bond_order": 0.5}, {"atoms": "O6–H42", "length_ang": 1.199, "bond_order": 0.42}]}, {"point": "the products' complex", "molecules": "Si₃H₇O₂⁻ + C₄H₁₂N⁺ + SiH₄ + 3 H₂O", "free_energy_at_25_C_kJ_per_mol": {"ωB97M-V": -101.9, "PBE0-D3(BJ)": -77.9, "r²SCAN-D4": -93.5, "LC-ωPBE-D3(BJ)": -85.4, "ωB97M-V in C-PCM": -112.5}, "energy_without_thermal_terms_by_ωB97M-V_kJ_per_mol": -161.2, "centre": "Si2", "centre's_charge": 1.09, "centre's_neighbours": [{"atoms": "Si2–Si5", "group": "SiH₄, which leaves", "length_ang": 4.081, "bond_order": 0, "charge": 0.57}, {"atoms": "Si2–O1", "group": "O", "length_ang": 1.601, "bond_order": 0.94, "charge": -1.03, "hydrogen_bonds_accepted": 2}, {"atoms": "Si2–Si3", "group": "SiH₃", "length_ang": 2.374, "bond_order": 0.88, "charge": 0.25}, {"atoms": "Si2–Si4", "group": "SiH₃", "length_ang": 2.365, "bond_order": 0.91, "charge": 0.29}, {"atoms": "Si2–O14", "group": "OH", "length_ang": 1.677, "bond_order": 0.71, "charge": -0.93, "hydrogen_bonds_accepted": 0}]}], "barrier": {"at_25_C_kJ_per_mol": {"ωB97M-V": 50.5, "PBE0-D3(BJ)": 55.8, "r²SCAN-D4": 54.2, "LC-ωPBE-D3(BJ)": 53.3, "ωB97M-V in C-PCM": 48.0}, "range_over_the_methods_kJ_per_mol": 7.8, "that_range_as_percent_of_ωB97M-V's_barrier": 15, "by_ωB97M-V_it_runs": "from the reactants' complex to saddle 1", "its_parts_by_ωB97M-V_kJ_per_mol": {"energy_in_a_vacuum": 61.0, "the_continuum": -16.1, "zero_point_energy": -0.8, "thermal_enthalpy": -5.5, "minus_T_times_entropy": 11.9}, "the_same_rise_by_the_structures'_B3LYP-D4_kJ_per_mol": 63.4}, "rates": [{"celsius": 25, "barrier_by_ωB97M-V_kJ_per_mol": 50.5, "log10_of_the_rate_per_second_with_1_mol_per_L_of_etchant_with_its_parts_together": {"ωB97M-V": 3.9, "PBE0-D3(BJ)": 3.0, "r²SCAN-D4": 3.3, "LC-ωPBE-D3(BJ)": 3.5, "ωB97M-V in C-PCM": 4.4}}, {"celsius": 80, "barrier_by_ωB97M-V_kJ_per_mol": 52.0, "log10_of_the_rate_per_second_with_1_mol_per_L_of_etchant_with_its_parts_together": {"ωB97M-V": 5.2, "PBE0-D3(BJ)": 4.4, "r²SCAN-D4": 4.6, "LC-ωPBE-D3(BJ)": 4.8, "ωB97M-V in C-PCM": 5.6}}], "net_reaction": {"about": "That bond's reaction with the neutral reagent, between separate molecules in the continuum with no explicit water, each at 1 mol/L but for water, which is pure. Against eight measured equilibria, ωB97M-V's net reactions are 28 kJ/mol (109%) too favourable for the four in which HF replaces a borate's OH, and 6 (47%) off on average for the rest.", "smiles": "O + O[Si]([SiH3])([SiH3])[SiH3] >> O[Si](O)([SiH3])[SiH3] + [SiH4]", "free_energy_at_25_C_kJ_per_mol": {"ωB97M-V": -99.7, "PBE0-D3(BJ)": -76.8, "r²SCAN-D4": -91.1, "LC-ωPBE-D3(BJ)": -84.8, "CCSD(T)": -93.1, "ωB97M-V in C-PCM": -104.0}, "energy_without_thermal_terms_by_ωB97M-V_kJ_per_mol": -84.3}, "starts_in_the_search": 9662, "series": ["Si–SiH₃, with OH or SiH₃ on the centre, in which what changes is the number of SiH₃ groups on the centre", "Si(OH)–SiH₃, with SiH₃ or GeH₃ on the centre, in which what changes is the number of GeH₃ groups on the centre", "M(OH) with three M′H₃ groups, one of which leaves, in which what changes is the elements M and M′", "Si(SiH₃)(OH)R–SiH₃, in which what changes is the group R on the centre", "Si(SiH₃)₂(OH)–SiH₃ with each etchant"], "structures_ang": {"the separate cluster": ["O 1.769 0.957 -0.796", "Si 0.400 0.199 -0.180", "Si 0.738 -2.098 -0.523", "Si 0.139 0.630 2.121", "Si -1.545 0.896 -1.312", "H 1.812 1.925 -0.749", "H 1.955 -2.570 0.191", "H -0.440 -2.839 0.001", "H 0.890 -2.403 -1.970", "H 1.317 0.153 2.893", "H -0.026 2.088 2.373", "H -1.073 -0.075 2.619", "H -1.761 2.358 -1.143", "H -2.724 0.178 -0.758", "H -1.449 0.602 -2.767"], "the reactants' complex": ["O -0.180 0.032 1.597", "Si -1.731 0.495 1.581", "Si -3.186 -1.230 0.886", "Si -2.151 2.335 0.160", "Si -2.499 1.169 3.712", "O 0.823 -2.340 1.060", "C -0.276 -0.772 -1.928", "N 0.927 -0.255 -2.657", "C 0.950 1.242 -2.579", "C 2.169 -0.808 -2.024", "C 0.865 -0.681 -4.092", "O 3.254 -0.978 1.621", "O 1.938 1.450 0.973", "O 1.180 -0.316 3.894", "H 0.370 -1.463 1.253", "H -3.103 -2.417 1.784", "H -2.877 -1.703 -0.493", "H -4.604 -0.767 0.890", "H -2.029 1.997 -1.285", "H -3.532 2.854 0.377", "H -1.206 3.457 0.429", "H -1.735 2.340 4.231", "H -3.937 1.560 3.669", "H -2.363 0.079 4.720", "H 0.599 -2.906 1.813", "H -1.174 -0.350 -2.392", "H -0.204 -0.461 -0.880", "H -0.284 -1.866 -1.999", "H 1.841 1.604 -3.107", "H 0.041 1.628 -3.053", "H 0.985 1.535 -1.524", "H 2.129 -1.902 -2.079", "H 3.038 -0.428 -2.574", "H 2.204 -0.481 -0.980", "H -0.051 -0.273 -4.537", "H 0.852 -1.777 -4.129", "H 1.749 -0.291 -4.611", "H 2.488 -1.558 1.417", "H 2.923 -0.083 1.384", "H 1.081 0.971 1.196", "H 2.050 2.103 1.678", "H 0.623 -0.174 3.081", "H 2.040 -0.571 3.519"], "saddle 1": ["O 0.752 -1.275 -0.275", "Si -0.771 -1.821 -0.697", "Si -0.878 -3.588 -2.236", "Si -2.480 -0.243 -1.002", "Si -1.310 -2.860 1.373", "O -0.169 -0.720 -2.844", "C 1.263 0.834 2.886", "N 0.389 1.915 2.324", "C -1.050 1.534 2.503", "C 0.683 2.084 0.864", "C 0.658 3.202 3.041", "O 2.669 0.313 -1.663", "O 2.132 -1.480 -3.729", "O 0.510 1.760 -2.654", "H 1.283 -0.734 -0.898", "H 0.484 -3.916 -2.741", "H -1.418 -4.845 -1.632", "H -1.741 -3.283 -3.411", "H -1.952 1.147 -0.960", "H -3.181 -0.430 -2.303", "H -3.531 -0.324 0.058", "H -0.371 -3.958 1.758", "H -2.668 -3.483 1.310", "H -1.340 -1.921 2.535", "H -0.875 -0.852 -3.492", "H 1.055 -0.096 2.346", "H 2.310 1.129 2.750", "H 1.032 0.720 3.952", "H -1.676 2.321 2.067", "H -1.252 1.431 3.575", "H -1.222 0.581 1.993", "H 1.736 2.367 0.751", "H 0.031 2.870 0.465", "H 0.489 1.133 0.359", "H 1.713 3.467 2.897", "H 0.009 3.978 2.620", "H 0.442 3.060 4.107", "H 2.011 0.983 -1.959", "H 2.690 -0.327 -2.411", "H 2.251 -2.409 -3.485", "H 1.184 -1.241 -3.420", "H -0.052 2.175 -1.983", "H 0.161 0.799 -2.739"], "intermediate 1": ["O 0.581 -1.269 -0.224", "Si -0.816 -1.636 -1.113", "Si -1.130 -3.674 -2.269", "Si -2.747 -0.285 -1.052", "Si -1.584 -2.780 0.985", "O -0.059 -0.808 -2.583", "C 1.733 1.169 2.397", "N 0.470 1.960 2.222", "C -0.679 1.207 2.821", "C 0.216 2.175 0.761", "C 0.612 3.285 2.907", "O 2.774 0.330 -1.219", "O 2.442 -1.560 -3.293", "O 0.782 1.750 -2.617", "H 1.275 -0.722 -0.648", "H -0.006 -4.610 -1.958", "H -2.376 -4.371 -1.829", "H -1.190 -3.607 -3.763", "H -2.779 0.560 0.179", "H -2.959 0.658 -2.194", "H -3.965 -1.147 -0.989", "H -0.746 -3.971 1.368", "H -2.981 -3.339 0.997", "H -1.545 -1.935 2.229", "H -0.634 -0.880 -3.359", "H 1.609 0.203 1.896", "H 2.559 1.730 1.945", "H 1.907 1.026 3.470", "H -1.592 1.797 2.681", "H -0.479 1.058 3.888", "H -0.769 0.242 2.310", "H 1.062 2.729 0.338", "H -0.712 2.747 0.648", "H 0.125 1.196 0.279", "H 1.456 3.821 2.458", "H -0.318 3.850 2.768", "H 0.795 3.108 3.974", "H 2.182 1.002 -1.623", "H 2.890 -0.327 -1.939", "H 2.577 -2.478 -3.017", "H 1.492 -1.361 -3.074", "H 0.144 2.319 -2.162", "H 0.381 0.839 -2.594"], "saddle 2": ["O -0.130 -3.178 -0.577", "Si 0.881 -2.006 -1.223", "Si 1.820 -2.740 -3.262", "Si 2.515 -1.644 0.438", "Si 2.517 1.113 -2.388", "O -0.112 -0.691 -1.468", "C -1.009 3.179 2.328", "N -0.593 2.246 1.232", "C 0.865 2.436 0.942", "C -1.389 2.540 -0.004", "C -0.838 0.830 1.659", "O -2.909 -0.655 -1.275", "O -3.487 -1.504 1.349", "O -1.057 -2.613 1.971", "H -0.866 -3.501 -1.122", "H 1.701 -4.221 -3.398", "H 3.265 -2.399 -3.326", "H 1.136 -2.122 -4.430", "H 3.850 -1.464 -0.189", "H 2.597 -2.826 1.344", "H 2.212 -0.452 1.268", "H 3.597 1.403 -1.351", "H 2.242 2.563 -2.780", "H 3.443 0.770 -3.550", "H 0.472 0.051 -1.805", "H -2.078 3.032 2.524", "H -0.819 4.208 2.001", "H -0.421 2.948 3.224", "H 1.434 2.211 1.851", "H 1.027 3.476 0.634", "H 1.152 1.751 0.135", "H -1.062 1.858 -0.797", "H -1.206 3.581 -0.295", "H -2.450 2.384 0.220", "H -1.905 0.714 1.880", "H -0.546 0.166 0.840", "H -0.237 0.627 2.553", "H -3.104 -0.942 -0.355", "H -1.931 -0.652 -1.336", "H -2.645 -1.946 1.625", "H -4.142 -2.216 1.315", "H -0.725 -2.896 1.089", "H -1.067 -3.419 2.509"], "intermediate 2": ["O -2.296 0.094 1.085", "Si -1.450 1.397 1.653", "Si -2.418 3.392 0.859", "Si -1.500 1.185 3.997", "Si 1.937 -0.514 2.921", "O 0.118 1.441 1.114", "C 2.232 -0.817 -1.191", "N 1.318 -2.000 -1.299", "C 0.008 -1.678 -0.645", "C 1.089 -2.324 -2.744", "C 1.943 -3.177 -0.612", "O 0.819 2.455 -1.295", "O -3.012 0.193 -1.496", "O -0.923 1.157 -2.944", "H -2.564 0.107 0.125", "H -1.717 4.581 1.416", "H -3.852 3.482 1.250", "H -2.346 3.472 -0.626", "H -0.527 2.108 4.641", "H -1.201 -0.203 4.443", "H -2.857 1.534 4.508", "H 2.187 -0.239 4.399", "H 3.355 -0.938 2.550", "H 1.350 -1.913 3.074", "H 0.602 2.099 -0.396", "H 3.189 -1.073 -1.659", "H 2.372 -0.583 -0.128", "H 1.767 0.031 -1.705", "H -0.652 -2.548 -0.740", "H 0.193 -1.449 0.409", "H -0.427 -0.810 -1.150", "H 0.629 -1.454 -3.226", "H 2.056 -2.552 -3.208", "H 0.422 -3.192 -2.804", "H 2.899 -3.398 -1.099", "H 2.101 -2.920 0.442", "H 1.262 -4.032 -0.698", "H 0.630 3.404 -1.241", "H -3.746 0.818 -1.600", "H -0.294 1.662 -2.367", "H -2.269 0.575 -2.033", "H 0.776 0.843 1.646", "H -1.204 1.786 -3.625"], "saddle 3": ["O -1.727 -0.221 1.462", "Si -1.277 1.374 1.346", "Si -0.743 2.001 3.558", "Si -3.088 2.634 0.510", "Si 2.753 1.675 1.743", "O 0.003 1.630 0.361", "C 1.376 -2.066 0.765", "N 1.472 -2.072 -0.731", "C 0.138 -1.718 -1.317", "C 2.492 -1.066 -1.171", "C 1.881 -3.436 -1.199", "O -0.160 1.699 -2.290", "O -3.183 -1.125 -0.618", "O -2.270 0.083 -2.884", "H -2.252 -0.589 0.702", "H -0.200 3.386 3.612", "H 0.258 1.095 4.188", "H -1.962 1.971 4.416", "H -2.798 4.093 0.602", "H -4.344 2.383 1.272", "H -3.367 2.328 -0.921", "H 3.062 0.474 2.612", "H 3.067 2.799 2.709", "H 3.992 1.707 0.871", "H -0.088 1.703 -1.293", "H 2.357 -2.327 1.178", "H 0.623 -2.804 1.067", "H 1.079 -1.064 1.091", "H -0.595 -2.463 -0.989", "H -0.142 -0.724 -0.957", "H 0.226 -1.720 -2.409", "H 2.176 -0.076 -0.824", "H 3.459 -1.334 -0.728", "H 2.553 -1.087 -2.265", "H 2.858 -3.675 -0.762", "H 1.126 -4.158 -0.869", "H 1.945 -3.423 -2.294", "H -0.326 2.622 -2.535", "H -4.103 -0.842 -0.508", "H -1.520 0.701 -2.679", "H -2.871 -0.670 -1.444", "H 1.083 1.656 0.881", "H -2.963 0.645 -3.259"], "the products' complex": ["O 0.016 -1.057 0.901", "Si 1.442 -1.276 0.209", "Si 3.051 -2.060 1.768", "Si 1.323 -2.770 -1.621", "Si -0.661 -3.189 3.136", "O -0.100 0.805 2.694", "C -1.442 1.861 -0.339", "N -1.220 2.173 -1.789", "C -1.356 0.916 -2.593", "C 0.158 2.735 -1.973", "C -2.234 3.176 -2.248", "O 1.870 2.166 1.385", "O -2.163 -1.816 -0.331", "O 2.094 0.119 -0.455", "H -0.080 0.034 2.028", "H 3.114 -1.199 2.986", "H 2.788 -3.451 2.239", "H 4.426 -2.069 1.185", "H 0.716 -4.069 -1.214", "H 0.495 -2.229 -2.738", "H 2.667 -3.083 -2.189", "H -1.885 -2.400 2.873", "H -0.980 -4.190 4.193", "H 0.425 -2.323 3.647", "H 0.176 0.421 3.538", "H -0.720 1.098 -0.030", "H -1.305 2.782 0.240", "H -2.464 1.483 -0.220", "H -1.194 1.159 -3.650", "H -0.605 0.198 -2.247", "H -2.364 0.513 -2.442", "H 0.884 1.989 -1.632", "H 0.242 3.651 -1.377", "H 0.303 2.956 -3.037", "H -3.234 2.747 -2.112", "H -2.122 4.084 -1.645", "H -2.053 3.395 -3.307", "H 2.650 2.240 1.955", "H 1.177 1.736 1.952", "H -1.322 -1.535 0.152", "H -2.370 -2.692 0.025", "H -0.234 -3.925 1.925", "H 2.091 0.897 0.157"]}, "run_times": ["search by a learned potential (OrbMol-v2) plus a model of solvation (43 atoms): 1,131 s on 32 vCPUs (Intel Xeon).", "convergence of saddles, with the descents to their ends, by B3LYP-D4 in C-PCM water, in PySCF, 4 runs (43 atoms): 1,854 to 5,693 s each on 16 vCPUs (AMD EPYC).", "relaxation of the lowest candidates by B3LYP-D4 in C-PCM water, in PySCF, 6 runs (43 atoms): 65 to 1,219 s each on 16 vCPUs (AMD EPYC).", "vibrations by B3LYP-D4 in C-PCM water, in PySCF, 14 runs (43 atoms): 933 to 1,717 s each on 32 vCPUs (AMD EPYC, Intel Xeon).", "def2-TZVPD single points in PySCF, in four functionals in SMD water, and in ωB97M-V also in C-PCM and a vacuum, 9 runs (43 atoms): 1,558 to 1,869 s each on 8 vCPUs (AMD EPYC, Intel Xeon).", "search by a learned potential (OrbMol-v2) plus a model of solvation, 3 runs (13 to 28 atoms): 21 to 2,044 s each on 16 vCPUs (AMD EPYC).", "relaxation of the lowest candidates by B3LYP-D4 in C-PCM water, in PySCF, 4 runs (3 to 15 atoms): 15 to 83 s each on 4 vCPUs (AMD EPYC).", "vibrations by B3LYP-D4 in C-PCM water, in PySCF, 2 runs (15 to 28 atoms): 125 to 659 s each on 16 vCPUs (AMD EPYC).", "relaxation of the lowest candidates by B3LYP-D4 in C-PCM water, in PySCF (28 atoms): 419 s on 8 vCPUs (AMD EPYC).", "search by a learned potential (OrbMol-v2) plus a model of solvation, 2 runs (3 to 5 atoms): 10 to 16 s each on 4 vCPUs (AMD EPYC).", "vibrations by B3LYP-D4 in C-PCM water, in PySCF, 3 runs (3 to 13 atoms): 7 to 368 s each on 4 vCPUs (AMD EPYC).", "def2-TZVPD single points in PySCF, in four functionals in SMD water, and in ωB97M-V also in C-PCM and a vacuum, 5 runs (3 to 28 atoms): 18 to 758 s each on 4 vCPUs (AMD EPYC)."]}